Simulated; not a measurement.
{"material": "amorphous SiO₂/largely crystalline HfO₂ with an oxide layer of 75% Te and 25% Ga", "family": "dipole layers between amorphous silica and largely crystalline hafnia", "design": {"dopant": "Ga", "codopant": "Te", "share": 75}, "added_cations_1e14_per_cm2": {"Ga": 1.81, "Te": 5.44}, "method": "Learned potentials made this structure. NEP89 quenched the two films, and PET-MAD relaxed them, and then, with every mass set to 25 u, melted the middle of the stack at 5000 K, held it at 3200 K for 4.5 ps, cooled it to 1400 K in 9 ps and then to 100 K, and relaxed it. r²SCAN at 500 eV (PAW, Γ point, dipole correction) then relaxed it for up to 12 steps, towards 0.12 eV/Å. Atoms tagged 0 stayed where the potentials put them, and those tagged 2 moved as one body. The undoped stacks' and crystalline oxides' values were calculated beforehand in the DFT code, with the same PAW files. A threshold shift is the vacuum step of a blank, which is the same stack with a layer of HfO₂, less this stack's.", "check_against_measurements": "This method missed its check: for six elements, differences between mean shifts were 0.32 V off, where 0.25 was allowed and predicting no change gives 0.44. That supports a large change's direction, and not its size. The other quantities are unchecked. No measured shift was compared for Ga. No measured shift was compared for Te.", "limits": "There is no silicon channel, gate metal or fixed charge, and the layer was put at the interface by hand. The potentials have no explicit long-range electrostatics. PET-MAD's energies favour large dipoles more than r²SCAN's do, so it probably exaggerates differences between layers. The slab's free faces can set its gap. The melt's height is fixed by an assumed volume for each oxide, which the added thickness mostly repeats.", "note": "This is one small glass. Its step scatters from glass to glass by 0.6 to 1.2 V, depending on the layer, so only the mean of many is a prediction. A state's shares are as the DFT code divides it among the atoms, and another division would give other shares.", "zero_of_the_shifts": "The blank only adds HfO₂ to HfO₂, which should shift nothing, yet its vacuum step lies 0.26 ± 0.05 V from that of the stack with no layer, for an unknown cause. So the zero of these shifts is unsure by about that much, and those from the blank were mostly more negative than the measured ones.", "threshold_shift_of_all_cells_V": {"mean": -0.64, "standard_error": 0.068, "cells": 127, "mean_from_the_stack_with_no_layer": -0.374}, "r2SCAN": {"vacuum_step_hafnia_less_silica_eV": -0.384, "slab_gap_eV": 3.109, "highest_filled_state_shares": {"O": 0.95, "Si": 0.0, "Hf": 0.04, "Te": 0.0, "Ga": 0.0}, "lowest_empty_state_shares": {"O": 0.45, "Si": 0.02, "Hf": 0.01, "Te": 0.51, "Ga": 0.0}, "threshold_shift_V": -0.912, "largest_force_left_eV_per_angstrom": 0.144, "dopants": {"Ga": {"effective_coordination_number": 4.5, "oxygen_bond_angstrom": 1.915, "share_of_its_oxygens_on_Si": 0.22, "share_of_its_oxygens_on_Hf": 0.67}, "Te": {"effective_coordination_number": 3.21, "oxygen_bond_angstrom": 1.921, "share_of_its_oxygens_on_Si": 0.2, "share_of_its_oxygens_on_Hf": 0.7}}, "Si_O_Si_bridges": 44, "oxygens_on_one_Si": 8, "O_O_bonds": 0}, "structure_from_the_learned_potentials": {"cell_angstrom": [10.5, 10.5, 30.0], "elements": "O O Si O O O O Si O O O Si O O O Si O Si Si O O O O O O O Si O Si Si O O O Si O O Si O Si O Si O O O O Si O O Si O Si O O O O Si O O Si O O Si Si O O Si Si O Si Si O O O O Hf O O O O O O O O O Hf Hf O Hf Hf O O Hf O Hf O O O Hf O Hf Hf O O O O O O Hf Hf O O O Hf Hf O O Hf O Hf O O Hf O O O Hf O O O O Hf Hf O Hf O O O Hf O O O O Hf Hf Te Te Ga O O O O O O O Te Te O O O O Te Ga O O O O Te", "tags": "10001001100001100100101100100110101011111001100111110011100001001111001122121112221222121112211211212121222122111212121122221221111222112111212111111111111111111111111", "positions_angstrom": [[8.832, 9.653, 9.39], [10.329, 9.98, 5.642], [3.38, 1.358, 6.345], [6.757, 5.049, 8.539], [0.893, 9.38, 10.043], [6.169, 8.656, 5.841], [4.841, 9.188, 8.024], [3.944, 8.745, 12.009], [4.612, 7.315, 12.402], [3.032, 5.545, 5.416], [8.821, 7.913, 5.718], [7.364, 7.682, 6.385], [7.902, 3.769, 6.57], [8.254, 7.229, 10.333], [2.885, 2.44, 10.36], [0.332, 0.782, 6.46], [10.494, 8.426, 7.75], [4.085, 2.121, 9.343], [10.331, 9.633, 8.839], [9.469, 2.91, 8.566], [9.081, 4.794, 10.795], [4.723, 3.605, 9.166], [0.406, 1.994, 16.962], [5.069, 0.884, 9.784], [10.488, 4.592, 6.862], [1.016, 7.548, 5.451], [10.061, 3.788, 9.901], [3.54, 8.05, 6.079], [9.413, 3.357, 7.005], [5.478, 5.991, 12.108], [2.247, 3.214, 12.784], [0.295, 0.471, 8.063], [0.29, 2.781, 10.957], [10.304, 8.426, 6.12], [6.456, 9.15, 10.069], [1.853, 0.997, 6.024], [1.251, 9.683, 11.584], [5.317, 5.626, 10.556], [4.976, 0.558, 13.863], [7.627, 3.455, 13.569], [1.752, 2.292, 11.474], [9.912, 2.078, 6.138], [6.963, 6.157, 6.081], [6.675, 3.344, 10.98], [0.776, 4.724, 9.334], [3.625, 4.202, 6.183], [1.872, 6.428, 7.582], [2.34, 8.7, 12.285], [7.749, 8.45, 9.431], [3.938, 9.079, 10.429], [5.986, 4.344, 9.822], [1.705, 0.716, 11.768], [3.558, 1.579, 7.952], [3.666, 2.724, 5.493], [3.167, 4.37, 15.267], [5.072, 9.764, 9.516], [4.774, 9.828, 12.817], [4.324, 0.111, 5.878], [2.386, 6.914, 6.098], [5.187, 4.408, 6.55], [7.48, 7.823, 7.984], [9.783, 8.238, 13.436], [4.714, 9.126, 6.422], [2.556, 3.998, 7.406], [2.525, 4.192, 20.882], [8.486, 6.167, 11.511], [7.062, 2.442, 12.364], [3.529, 0.999, 14.389], [6.7, 4.818, 6.927], [1.29, 4.928, 7.818], [7.078, 5.995, 12.354], [10.372, 9.421, 12.407], [6.282, 5.711, 24.519], [1.032, 8.465, 22.758], [8.103, 6.34, 20.589], [1.023, 5.737, 22.567], [2.358, 6.964, 16.31], [4.5, 0.733, 18.357], [5.124, 6.342, 17.135], [4.536, 8.467, 22.747], [4.534, 0.492, 22.562], [6.282, 0.461, 24.514], [8.695, 3.766, 18.052], [2.779, 5.712, 24.513], [9.784, 9.585, 23.056], [8.03, 1.748, 24.152], [6.944, 1.875, 20.027], [8.031, 6.997, 24.149], [1.047, 1.901, 20.641], [6.393, 7.28, 20.77], [1.763, 10.436, 16.278], [4.532, 1.75, 24.145], [4.53, 3.215, 22.756], [4.396, 0.056, 20.351], [9.979, 7.0, 20.074], [9.782, 8.15, 24.584], [0.434, 1.088, 14.031], [8.331, 3.25, 19.932], [6.28, 8.152, 24.571], [0.079, 0.093, 17.693], [4.531, 7.002, 24.14], [7.222, 7.66, 15.639], [6.279, 2.902, 24.58], [9.343, 6.352, 16.778], [1.028, 3.212, 22.756], [9.779, 5.708, 24.519], [8.038, 8.462, 22.758], [5.321, 6.996, 19.168], [9.777, 4.332, 23.049], [9.778, 2.9, 24.576], [7.325, 6.711, 18.516], [9.622, 4.643, 20.946], [8.099, 0.266, 20.382], [2.778, 4.333, 23.049], [2.03, 7.036, 20.24], [2.785, 8.151, 24.57], [0.447, 7.505, 16.566], [9.785, 0.459, 24.528], [0.953, 8.677, 20.21], [4.386, 8.762, 18.926], [2.779, 2.901, 24.576], [2.785, 9.584, 23.045], [8.037, 0.486, 22.571], [4.533, 5.737, 22.563], [6.984, 4.645, 20.469], [1.03, 1.748, 24.148], [2.786, 0.46, 24.513], [0.281, 7.788, 14.573], [8.799, 0.337, 18.518], [6.253, 9.927, 20.883], [0.905, 5.465, 20.059], [6.282, 4.333, 23.05], [8.028, 3.208, 22.756], [1.028, 6.999, 24.148], [0.638, 3.308, 19.35], [1.025, 0.329, 19.477], [8.029, 5.736, 22.567], [3.265, 5.455, 17.156], [9.699, 9.495, 20.984], [6.5, 9.525, 17.49], [1.027, 0.49, 22.567], [3.23, 1.799, 20.421], [6.288, 9.584, 23.045], [7.704, 9.608, 15.856], [8.045, 2.996, 15.431], [4.645, 9.758, 17.221], [9.27, 0.542, 13.45], [9.567, 9.252, 16.463], [4.71, 4.83, 13.03], [1.07, 5.335, 17.896], [5.726, 1.736, 12.98], [9.522, 1.799, 20.834], [9.7, 3.802, 15.475], [2.777, 9.578, 20.959], [7.463, 6.126, 16.693], [1.757, 1.545, 15.326], [3.927, 5.599, 19.205], [8.553, 9.268, 13.89], [3.307, 3.48, 18.009], [8.432, 1.115, 15.132], [4.012, 3.564, 19.762], [10.492, 3.736, 17.548], [0.829, 8.657, 18.202], [5.898, 0.026, 15.101], [8.26, 1.368, 12.153], [9.464, 6.884, 12.576], [2.851, 4.894, 13.532]]}, "structure_after_r2SCAN": {"cell_angstrom": [10.5, 10.5, 30.0], "elements": "O O Si O O O O Si O O O Si O O O Si O Si Si O O O O O O O Si O Si Si O O O Si O O Si O Si O Si O O O O Si O O Si O Si O O O O Si O O Si O O Si Si O O Si Si O Si Si O O O O Hf O O O O O O O O O Hf Hf O Hf Hf O O Hf O Hf O O O Hf O Hf Hf O O O O O O Hf Hf O O O Hf Hf O O Hf O Hf O O Hf O O O Hf O O O O Hf Hf O Hf O O O Hf O O O O Hf Hf Te Te Ga O O O O O O O Te Te O O O O Te Ga O O O O Te", "tags": "10001001100001100100101100100110101011111001100111110011100001001111001122121112221222121112211211212121222122111212121122221221111222112111212111111111111111111111111", "positions_angstrom": [[8.829, 9.64, 9.382], [10.329, 9.98, 5.642], [3.38, 1.358, 6.345], [6.757, 5.049, 8.539], [0.89, 9.372, 10.028], [6.169, 8.656, 5.841], [4.841, 9.188, 8.024], [3.874, 8.788, 12.017], [4.616, 7.391, 12.381], [3.032, 5.545, 5.416], [8.821, 7.913, 5.718], [7.364, 7.682, 6.385], [7.902, 3.769, 6.57], [8.182, 7.186, 10.29], [2.831, 2.419, 10.308], [0.332, 0.782, 6.46], [10.494, 8.426, 7.75], [4.075, 2.128, 9.344], [10.331, 9.633, 8.839], [9.469, 2.91, 8.566], [9.07, 4.792, 10.789], [4.723, 3.605, 9.166], [-0.01, 2.123, 16.734], [5.068, 0.898, 9.777], [10.488, 4.592, 6.862], [1.016, 7.548, 5.451], [10.038, 3.784, 9.895], [3.54, 8.05, 6.079], [9.413, 3.357, 7.005], [5.422, 6.04, 12.056], [2.167, 3.24, 12.666], [0.295, 0.471, 8.063], [0.236, 2.719, 10.899], [10.304, 8.426, 6.12], [6.446, 9.165, 10.063], [1.853, 0.997, 6.024], [1.187, 9.663, 11.588], [5.26, 5.701, 10.493], [4.713, 0.729, 13.834], [7.435, 3.46, 13.482], [1.694, 2.243, 11.419], [9.912, 2.078, 6.138], [6.963, 6.157, 6.081], [6.607, 3.402, 10.935], [0.768, 4.716, 9.331], [3.625, 4.202, 6.183], [1.872, 6.428, 7.582], [2.271, 8.649, 12.252], [7.732, 8.45, 9.433], [3.919, 9.12, 10.436], [5.944, 4.399, 9.806], [1.711, 0.679, 11.768], [3.558, 1.579, 7.952], [3.666, 2.724, 5.493], [2.725, 4.682, 14.952], [5.062, 9.777, 9.519], [4.572, 9.915, 12.882], [4.324, 0.111, 5.878], [2.386, 6.914, 6.098], [5.187, 4.408, 6.55], [7.48, 7.823, 7.984], [9.592, 8.324, 13.37], [4.714, 9.126, 6.422], [2.556, 3.998, 7.406], [1.944, 4.504, 20.51], [8.429, 6.155, 11.49], [6.868, 2.466, 12.299], [3.275, 1.171, 14.383], [6.7, 4.818, 6.927], [1.29, 4.928, 7.818], [7.013, 5.968, 12.318], [10.29, 9.45, 12.356], [5.568, 5.927, 24.126], [0.318, 8.681, 22.366], [7.439, 6.504, 20.186], [0.31, 5.953, 22.174], [2.002, 7.311, 16.322], [3.937, 0.922, 17.932], [4.69, 6.492, 16.647], [3.822, 8.683, 22.354], [3.82, 0.708, 22.169], [5.568, 0.677, 24.122], [8.145, 3.764, 17.68], [2.066, 5.928, 24.12], [9.071, 9.801, 22.663], [7.316, 1.964, 23.759], [6.299, 2.004, 19.47], [7.317, 7.213, 23.756], [0.369, 2.052, 20.291], [5.804, 7.565, 20.277], [1.314, 10.589, 16.048], [3.818, 1.966, 23.752], [3.817, 3.431, 22.363], [3.676, 0.283, 19.94], [9.324, 7.18, 19.699], [9.068, 8.366, 24.191], [0.138, 1.356, 13.815], [7.629, 3.417, 19.563], [5.566, 8.368, 24.178], [-0.452, 0.173, 17.307], [3.818, 7.218, 23.747], [6.782, 7.899, 15.393], [5.566, 3.118, 24.187], [8.805, 6.417, 16.42], [0.314, 3.428, 22.363], [9.065, 5.924, 24.126], [7.324, 8.678, 22.366], [4.837, 7.402, 18.615], [9.063, 4.548, 22.656], [9.064, 3.116, 24.184], [6.809, 6.73, 18.108], [8.928, 4.817, 20.56], [7.392, 0.39, 19.92], [2.064, 4.549, 22.656], [1.382, 7.211, 19.935], [2.071, 8.367, 24.177], [-0.007, 7.518, 16.44], [9.071, 0.675, 24.135], [0.292, 8.837, 19.922], [3.511, 8.992, 18.551], [2.065, 3.117, 24.183], [2.071, 9.8, 22.652], [7.323, 0.702, 22.178], [3.819, 5.953, 22.17], [6.286, 4.798, 20.134], [0.316, 1.964, 23.755], [2.072, 0.676, 24.12], [0.109, 7.826, 14.475], [7.999, 0.191, 17.884], [5.537, 10.161, 20.479], [0.25, 5.661, 19.752], [5.568, 4.549, 22.657], [7.314, 3.424, 22.363], [0.315, 7.215, 23.755], [0.05, 3.534, 19.054], [0.271, 0.506, 19.137], [7.315, 5.952, 22.174], [2.858, 5.684, 16.838], [8.967, 9.673, 20.583], [5.694, 9.257, 17.363], [0.313, 0.706, 22.174], [2.531, 2.043, 20.006], [5.574, 9.8, 22.652], [7.26, 9.772, 16.002], [7.675, 3.041, 15.368], [3.939, 9.901, 16.859], [8.994, 0.587, 13.416], [9.181, 9.213, 16.185], [4.576, 4.89, 12.921], [0.498, 5.55, 17.553], [5.466, 1.844, 12.88], [8.803, 1.927, 20.341], [9.306, 3.904, 15.327], [2.063, 9.836, 20.59], [6.941, 6.258, 16.251], [1.377, 1.759, 15.199], [3.537, 5.881, 18.832], [8.349, 9.341, 13.756], [2.713, 3.733, 17.713], [8.206, 1.165, 15.127], [3.409, 3.84, 19.447], [9.994, 3.906, 17.233], [0.332, 8.846, 17.943], [5.623, 0.278, 15.121], [8.005, 1.349, 12.077], [9.366, 6.93, 12.527], [2.676, 5.004, 13.167]]}, "run_times": ["melt and quench of 2 cells with the learned potential PET-MAD, 64 runs (167 atoms): 2,304 to 5,700 s each on 4 vCPUs (AMD EPYC, Intel Xeon).", "r²SCAN relaxation, 128 runs (167 atoms): 124 to 1,288 s each on 16 vCPUs (AMD EPYC, Intel Xeon).", "HSE06 single point, 3 runs (167 atoms): 437 to 602 s each on 16 vCPUs (AMD EPYC)."]}